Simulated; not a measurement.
{"formula": "Y3ScS4", "space_group": "Cmmm", "property": "relaxed structure and formation energy", "method": {"name": "r²SCAN", "program": "dft", "known_error": "On compounds other than oxides and halides in our tests, it missed measured formation enthalpies by 0.06 eV per atom and volumes by 1.6% on average. Its competing phases and elements may have used any of our builds. Put on one zero, their energies agreed within 0.13 meV per atom in nine of ten, but about one magnetic run in fifty ended in another state."}, "notes": ["A learned potential took the relaxation's first steps, and DFT finished it. No distortion of lower symmetry was looked for, except any that an order of spins or orbitals brings, so the crystal may be unstable against one.", "The hull is built from a list of measured and predicted phases of these elements, in the same method. Most of those were relaxed by a learned potential and then loosely by DFT, which in a few left the potential's cell as it was.", "In our tests the cohesive energies of 22 transition metals missed by 0.4 eV per atom on average, and a compound carries its elements' errors in proportion.", "The states at the Fermi level are averaged over about 0.1 eV.", "A label such as Y1 counts that element's sites, in the structure's order.", "The formation energy is relative to hcp Y (ferromagnetic in r²SCAN, unlike the real metal; the moments lower that metal by about 40 meV per Y atom), hcp Sc (ferromagnetic in r²SCAN, unlike the real metal; the moments lower that metal by about 40 meV per Sc atom) and orthorhombic S₈.", "Our list of phases has no other structure of this formula, so none was compared."], "structure": {"cell": {"a": 7.715, "b": 10.905, "c": 3.857}, "sites": [["Y", "2a", 0, 0, 0], ["Y", "4f", 0.25, 0.25, 0.5], ["Sc", "2b", 0.5, 0, 0], ["S", "4h", 0.2606, 0, 0.5], ["S", "4i", 0, 0.2553, 0]], "relaxed_in": "r²SCAN", "before_relaxation": {"source": "a calculated one from the Alexandria database", "space_group": "Cmmm", "cell": {"a": 7.78, "b": 10.946, "c": 3.841}, "sites": [["Y", "2a", 0, 0, 0], ["Y", "4f", 0.25, 0.25, 0.5], ["Sc", "2b", 0.5, 0, 0], ["S", "4h", 0.2612, 0, 0.5], ["S", "4i", 0, 0.2557, 0]]}}, "values": {"formation_energy_eV_per_atom": -2.209, "energy_above_hull_meV_per_atom": 20, "cohesive_energy_eV_per_atom": 5.73, "band_gap_eV": 0.0, "states_at_fermi_level_per_eV_per_atom": 0.46, "unenhanced_sommerfeld_coefficient_mJ_per_K2_per_mol_of_atoms": 1.08, "density_g_per_cm3": 4.5, "volume_Å3_per_atom": 20.28, "magnetic_order": "none", "dimensions_of_bonding": 3, "is_polar": false, "nearest_neighbours_Å": {"Sc–S": 2.67, "Y–S": 2.73}, "neighbours": {"Y1": "6 S (2 at 2.78 and 4 at 2.79 Å) [YS₆ octahedron]", "Y2": "6 S at 2.73 Å [YS₆ octahedron]", "Sc": "6 S at 2.67 Å [ScS₆ octahedron]", "S1": "2 Sc at 2.67 Å and 4 Y (2 at 2.73 and 2 at 2.79 Å)", "S2": "1 Sc at 2.67 Å and 5 Y (4 at 2.73 and 1 at 2.78 Å)"}, "shortest_distances_of_other_pairs_Å": {"Y–Y": 3.86, "Y–Sc": 3.86, "Sc–Sc": 3.86}, "lowest_mixture_of_other_formulas": [{"formula": "YS", "space_group": "Fm-3m", "share_of_atoms": 0.75, "formation_energy_eV_per_atom": -2.264, "structure_is_from": "the Materials Project"}, {"formula": "ScS", "space_group": "P6_3/mmc", "share_of_atoms": 0.25, "formation_energy_eV_per_atom": -2.123, "structure_is_by_analogy": true}], "energy_above_that_mixture_meV_per_atom": 20}, "notes_on_the_results": {"notes": ["Through its 6 S, Y1 shares edges with 10 Y and 2 Sc, and corners with 6 Sc. Through its 6 S, Y2 shares edges with 8 Y and 4 Sc, and corners with 6 Y (Y–S–Y 177 to 178°). Through its 6 S, Sc shares edges with 10 Y and 2 Sc, and corners with 6 Y.", "The relaxed crystal is itself among the listed phases, one from Alexandria.", "No lower state came from starting with parallel or opposed spins."]}, "run_times": {"relaxation_and_ground_state": ["The learned potential PET-MAD, first guess at the structure, which DFT may not use (8 atoms): 8 s on 4 vCPUs (AMD EPYC).", "r²SCAN single point, 9 runs (8 atoms): from 5 s (54 k-points, spin-polarised) to 12 s (224 k-points, spin-polarised, light settings) on 4 vCPUs (AMD EPYC), summing to 77 s.", "r²SCAN single point, 4 runs (16 atoms, spin-polarised, light settings): from 9 s (5×5×5 k-mesh) to 13 s (160 k-points) on 16 vCPUs (AMD EPYC), summing to 41 s.", "r²SCAN relaxation, 2 runs (8 atoms): 9 s (240 k-points, 5 steps) and 10 s (600 k-points, 4 steps) on 16 vCPUs (AMD EPYC).", "r²SCAN single point with band energies (8 atoms, 250 k-points, bands at 246 k-points): 7 s on 16 vCPUs (AMD EPYC).", "Together these used 24 vCPU-minutes."]}}